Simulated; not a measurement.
{"subject": "Segregation of Cu in place of Mo to the (114)[1-10] symmetric tilt boundary of MoSi2 (C11b)", "series": ["Guests in place of Mo at the (114)[1-10] symmetric tilt boundary of MoSi2 (C11b), in which the guest changes", "Cu in place of Mo at the grain boundaries of MoSi2 (C11b), in which the boundary changes"], "method": "Plane-wave PAW r²SCAN, at a cutoff of 450 eV, with no spin–orbit coupling, zero-point energy or entropy. The periodic cell has 144 sites and one guest for every 0.81 nm² of the boundary, 9.1 Å from its images. Its size is fixed, and its second boundary, whose atoms are held, is 12.0 Å away. The learned potential PET-MAD proposed forms at the boundary from 38 starts. r²SCAN relaxed 6 of those forms, mostly the likeliest to be lowest. The perfect crystal, in a cell of 81 sites, was searched likewise. Throughout, the perfect crystal included, the guest replaces one Mo atom. It may prefer another sort of site, which isn't compared here. A guest beside a vacancy wasn't tried, and a large one may lie lower there. Relaxations ran to 0.015 eV/Å, looser than the program's default, on 4 k-points with a Gaussian smearing of 0.25 eV. Each energy is a single point on 29 k-points, at a smearing of 0.15 eV, with a search for lower electronic states, extrapolated to no smearing. In those the program solves a few k-points and interpolates to the rest, which isn't its default, and the search's trials take a coarser mesh. The other cells' meshes are about as dense. The other methods are such single points on r²SCAN's lowest structures, scaled to their own volume of MoSi2: PBEsol (360 eV, lengths × 0.9978) and RPBE (360 eV, lengths × 1.0101). Neighbours are an element's atoms up to 1.25 times as far as its nearest. A segregation energy is a form's energy less that of the guest's lowest form in the perfect crystal, so a negative one means that the boundary binds it. The perfect crystal's lowest form was also relaxed in r²SCAN in a cell of 432 sites. That changes its lowest energy by -0.04 eV in r²SCAN, -0.04 eV in PBEsol and -0.03 eV in RPBE, and the segregation energies count from there. Whether the guest would dissolve or precipitate isn't tested.", "known_errors": "In our tests on 6 cases in conducting compounds, twice the area moved the lowest segregation energy by 0.03 eV on average (3% of the mean size, and at most 0.05 eV), and the change in the work of separation by 0.02 eV on average (2% of the mean size, and at most 0.03 eV). Harder searches on other potentials found a form over 0.05 eV lower, in the bulk or at the boundary, in 1 of 20 random cases, and on the faces in 1 of 20. The wider cells were of NiAl, RuAl and TiN, the searches were in those, ZrN and TaN, and neither had a silicide or an antisite. In MoSi2 and WSi2 a defect's energy can converge slowly with the cell's size. So a weak binding's sign may differ at a lower coverage. ", "lab_check": "Too few measurements could be compared to pass or fail our segregation energies in conducting compounds. Against the only one, a loosely measured free energy in NiAl, r²SCAN bound the guest too strongly, by 438% of the measured size.", "clean_boundary": {"method": "r²SCAN", "crystal": "C11b", "disorientation_deg": 81.73, "energy_J_m2": 1.927, "excess_volume_A": 0.18, "work_of_separation_J_m2": 3.55, "roomiest_hole_radius_A": 2.0, "roomiest_hole_radius_in_the_bulk_A": 1.73, "repeat_in_coincidence_cells": 1, "found_by": "A search of 1,201 trials on interatomic potentials, ranked by the learned PET-MAD, varied the grains' slide, the boundary's number of atoms and its repeat, at the crystal's composition. r²SCAN relaxed the lowest candidates, and this is the lowest of those that ended soundly, or the simplest that ties with it."}, "in_the_perfect_crystal": [{"form": "in place of Mo", "r²SCAN": {"site_without_the_guest": {"neighbours": "10 Si at a mean 2.60 Å and 4 Mo at a mean 3.20 Å", "Voronoi_volume_A3": 13.3}, "guest_to_neighbours_A": {"Si": [2.61, 2.61, 2.62, 2.62, 2.62, 2.62, 2.62, 2.62, 2.65, 2.65], "Mo": [3.22, 3.22, 3.23, 3.23]}, "guest_Voronoi_volume_A3": 13.6, "largest_move_of_the_host_A": 0.03, "guest_Bader_charge_e": 0.01}}], "at_the_boundary": [{"form": "in place of Mo, 1.1 Å from the plane (the roomiest site)", "such_places_per_nm2": 3.69, "r²SCAN": {"site_without_the_guest": {"neighbours": "8 Si at a mean 2.57 Å and 5 Mo at a mean 3.27 Å", "Voronoi_volume_A3": 14.4}, "guest_off_that_site_A": 0.32, "guest_to_neighbours_A": {"Si": [2.42, 2.44, 2.45, 2.48, 2.52, 2.56, 2.62], "Mo": [2.96, 3.1, 3.3, 3.49]}, "guest_Voronoi_volume_A3": 14.2, "largest_move_of_the_host_A": 0.19, "guest_Bader_charge_e": -0.15, "segregation_energy_eV": -1.88}}, {"form": "in place of Mo, 2.1 Å from the plane", "such_places_per_nm2": 3.69, "r²SCAN": {"site_without_the_guest": {"neighbours": "9 Si at a mean 2.60 Å and 5 Mo at a mean 3.22 Å", "Voronoi_volume_A3": 14.0}, "guest_to_neighbours_A": {"Si": [2.44, 2.45, 2.53, 2.53, 2.56, 2.57, 2.69, 2.84, 2.91], "Mo": [2.94, 3.13, 3.2, 3.47]}, "guest_Voronoi_volume_A3": 14.0, "largest_move_of_the_host_A": 0.19, "guest_Bader_charge_e": -0.1, "segregation_energy_eV": -1.38}}, {"form": "in place of Mo, 0.5 Å from the plane", "such_places_per_nm2": 3.69, "r²SCAN": {"site_without_the_guest": {"neighbours": "10 Si at a mean 2.65 Å and 4 Mo at a mean 3.29 Å", "Voronoi_volume_A3": 14.2}, "guest_off_that_site_A": 0.55, "guest_to_neighbours_A": {"Si": [2.42, 2.42, 2.46, 2.49, 2.54, 2.68, 2.78], "Mo": [2.92, 3.06, 3.14]}, "guest_Voronoi_volume_A3": 14.3, "largest_move_of_the_host_A": 0.2, "guest_Bader_charge_e": -0.11, "segregation_energy_eV": -1.06}}, {"form": "in place of Mo, 2.6 Å from the plane", "such_places_per_nm2": 3.69, "r²SCAN": {"site_without_the_guest": {"neighbours": "10 Si at a mean 2.64 Å and 4 Mo at a mean 3.21 Å", "Voronoi_volume_A3": 13.9}, "guest_to_neighbours_A": {"Si": [2.47, 2.51, 2.52, 2.56, 2.6, 2.62, 2.63, 2.65, 2.79], "Mo": [3.06, 3.13, 3.34, 3.37]}, "guest_Voronoi_volume_A3": 14.0, "largest_move_of_the_host_A": 0.15, "guest_Bader_charge_e": -0.01, "segregation_energy_eV": -0.58}}, {"form": "in place of Mo, 3.5 Å from the plane (the tightest site)", "such_places_per_nm2": 3.69, "r²SCAN": {"site_without_the_guest": {"neighbours": "10 Si at a mean 2.61 Å and 4 Mo at a mean 3.20 Å", "Voronoi_volume_A3": 13.4}, "guest_to_neighbours_A": {"Si": [2.45, 2.51, 2.58, 2.59, 2.61, 2.62, 2.64, 2.65, 2.71], "Mo": [3.02, 3.06, 3.39, 3.44]}, "guest_Voronoi_volume_A3": 13.8, "largest_move_of_the_host_A": 0.28, "guest_Bader_charge_e": -0.02, "segregation_energy_eV": -0.24}}], "lowest_form": {"segregation_energy_eV": {"r²SCAN": -1.88, "PBEsol": -1.65, "RPBE": -1.59}, "agreement": "The methods agree on the sign. In r²SCAN, PBEsol and RPBE the boundary binds the guest. They span 0.29 eV, or 15% of the largest."}, "cohesion": {"method": "The cell is parted at the weakest cut that was found for the clean boundary (others may be as weak) by 13 Å of vacuum, with a dipole correction, and relaxed. The change in the work of separation is the guest's energy on the faces less that in its lowest form at the boundary (Rice and Wang's measure), so a positive one strengthens it and a negative one embrittles it. This is ideal brittle parting, with no plasticity, and it matters only as far as the guest gathers there. r²SCAN relaxed 1 of the potential's forms on the faces.", "lab_check": "Too few measurements could be compared to pass or fail our changes to cohesion in conducting compounds. r²SCAN had the right sign for 0 of 2 guests that mechanical tests find to strengthen NiAl's boundaries, or for 2 of 2 with the guest left where the cut finds it. No other compound was checked.", "doubts": ["Some of these results are doubtful; see the notes after them."], "with_the_guest_in_its_lowest_form_on_or_just_under_either_face": {"form": "in place of Mo, 0.7 Å beneath the outermost plane of a face that ends in Mo and Si, though open to the vacuum", "r²SCAN": {"site_without_the_guest": {"neighbours": "6 Si at a mean 2.51 Å and 2 Mo at a mean 3.18 Å"}, "guest_to_neighbours_A": {"Si": [2.34, 2.39, 2.43, 2.46, 2.53, 2.53], "Mo": [3.02, 3.02]}, "largest_move_of_the_host_A": 0.57, "guest_Bader_charge_e": -0.25, "change_in_work_function_eV": 0.23}}, "with_the_guest_left_where_that_cut_finds_it": "the same form", "notes_on_the_results": {"doubts": ["In r²SCAN, on the faces, the cell without the guest is magnetic, which may be an artefact.", "So its faces are metastable, and the value of a guest that disturbs them is unsure by up to about 0.4 eV."]}}, "structure": {"about": "The lowest form at the boundary, relaxed in r²SCAN, in Å, from the guest outwards. The boundary is normal to z.", "cell": [[6.792, -5.982, 0.0], [6.792, 5.982, 0.0], [0.0, 0.0, 24.034]], "atoms": "Cu 0.00 0.00 0.00; Si -0.10 -0.84 -2.27; Si 2.20 0.87 -0.60; Si -1.07 -1.55 1.56; Si -0.35 2.36 0.66; Si -0.11 1.80 -1.77; Si -0.07 -2.53 -0.33; Si -2.40 0.89 -0.58; Mo 2.13 -1.64 -1.24; Si 1.61 -0.55 2.52; Mo -2.36 -1.63 -1.19; Mo 1.93 1.92 1.86; Mo -0.56 0.19 3.44; Si -2.96 -0.50 2.38; Si 2.17 0.08 -3.16; Mo -2.73 1.99 1.93; Si -2.38 0.08 -3.15; Si 1.95 -3.41 0.66; Si -0.54 2.71 3.04; Si 3.41 -1.61 1.66; Si 2.21 3.51 -0.27; Si -2.33 3.53 -0.25; Mo -0.10 0.92 -4.14; Mo 2.17 2.62 -2.64; Mo -0.11 -3.38 -2.67; Si -2.57 -3.43 0.69; Mo -2.37 2.62 -2.64; Mo -0.35 -4.01 1.87; Mo 4.44 0.11 0.28; Mo -0.12 4.30 -1.20; Mo -4.60 0.11 0.29; Si -0.50 -2.36 3.94; Si 1.08 4.30 1.61; Si 1.75 -3.25 3.05; Si 1.72 1.06 4.41; Si 2.16 -2.50 -3.63; Si -0.10 -1.66 -4.68; Si 4.42 -0.77 -2.15; Si -2.37 -2.49 -3.63; Si -0.10 3.50 -3.62; Si 4.43 1.76 -1.71; Si -4.64 -0.77 -2.14; Si -0.10 -5.15 -0.59; Si -4.64 1.76 -1.71; Si -2.77 -3.27 3.05; Mo 3.96 0.22 3.48; Si -2.81 1.04 4.40; Mo 1.73 -1.51 4.93; Si 1.76 3.62 3.94; Si -0.54 1.90 5.44; Mo -2.80 -1.51 4.88; Si 2.16 1.76 -5.12; Si -2.38 1.76 -5.12; Si -0.53 -0.65 5.88; Mo 2.16 -0.79 -5.63; Si 4.02 -2.35 3.97; Mo 4.43 0.92 -4.15; Mo -2.37 -0.79 -5.63; Mo -5.11 0.20 3.44; Mo -4.63 0.92 -4.15; Si 6.07 -0.51 2.39; Si -0.11 0.08 -6.58; Si 4.42 -1.64 -4.65; Si -0.53 -4.94 4.41; Si -0.11 -4.23 -5.13; Mo -0.53 4.47 4.91; Si -0.11 2.63 -6.14; Si -4.63 -1.65 -4.65; Si 4.00 1.90 5.45; Si 1.73 -4.09 5.45; Si 1.73 0.20 6.91; Si 4.00 -0.66 5.90; Mo -0.54 -3.22 6.39; Mo 1.73 2.76 6.39; Si 2.15 -3.36 -6.14; Si -2.38 -3.36 -6.14; Si 6.69 0.07 -3.15; Si -2.80 0.20 6.90; Mo -2.80 2.76 6.39; Mo -0.11 -2.50 -7.11; Mo -0.10 5.18 -5.62; Si -5.06 -0.66 5.88; Si 4.42 0.07 -6.58; Si 1.73 -2.37 7.38; Mo -0.54 1.04 7.86; Si 2.16 0.93 -7.62; Si -2.36 0.93 -7.62; Si -4.64 0.07 -6.57; Mo 2.15 3.48 -7.10; Si -0.54 3.61 7.37; Si -2.80 -2.37 7.37; Mo -2.38 3.48 -7.11; Si 2.12 -1.66 -8.07; Si -0.54 -1.53 8.40; Si -2.41 -1.66 -8.07; Mo -0.07 1.76 -8.56; Mo 3.99 1.05 7.87; Si -0.14 -0.75 -8.97; Si -0.10 -5.06 -7.62; Si -0.15 4.32 -8.07; Si 1.73 1.89 8.87; Si 6.26 0.20 6.90; Mo -5.06 1.04 7.86; Si 3.99 -1.53 8.40; Si -2.80 1.88 8.87; Mo 1.73 -0.66 9.36; Si 1.73 4.45 8.40; Si -0.53 -4.10 8.87; Mo -2.80 -0.66 9.35; Mo 4.46 1.76 -8.56; Mo -4.60 1.76 -8.56; Si 4.39 -0.75 -8.97; Si -4.66 -0.75 -8.97; Si -2.20 2.50 -9.64; Si 2.33 2.50 -9.64; Si -0.53 2.73 9.87; Si 0.07 -3.48 -9.64; Si -0.54 0.20 10.30; Mo 2.00 0.03 -10.13; Mo -2.53 0.03 -10.13; Si 1.73 -3.25 9.87; Si -2.80 -3.25 9.87; Mo -0.53 5.33 9.36; Si -1.78 -2.37 -10.38; Si 2.74 -2.37 -10.38; Si 0.48 3.61 -10.38; Si 3.99 0.20 10.31; Mo -0.52 -2.37 10.80; Si -0.32 -0.58 -11.35; Si -5.07 0.20 10.31; Mo 1.74 3.62 10.80; Si 1.73 1.10 11.42; Mo 4.01 -2.37 10.80; Si -2.80 1.10 11.42; Mo -0.56 1.84 -11.73; Si 1.70 -1.56 11.72; Mo 6.52 0.03 -10.13; Si 4.21 -0.58 -11.35; Si -2.83 -1.56 11.72; Si -4.85 -0.58 -11.35; Si -0.53 -4.88 11.42; Mo 3.97 1.84 -11.73; Si -0.56 4.43 11.72; Mo 1.70 -4.14 -11.73"}, "run_times": ["relaxations with the learned potential PET-MAD, which propose the guest's sites, 3 runs (81 to 144 atoms): 52 to 431 s each on 16 vCPUs (AMD EPYC).", "r²SCAN relaxation, 13 runs (81 to 144 atoms): 65 to 1,731 s each on 8 vCPUs (AMD EPYC, Intel Xeon).", "r²SCAN single point, with a search for lower electronic states, in the DFT code, 4 runs (81 atoms): 231 to 467 s each on 8 vCPUs (AMD EPYC, Intel Xeon).", "PBEsol stresses of the perfect crystal, for its lattice, in the DFT code (3 atoms): 20 s on 16 vCPUs (AMD EPYC).", "PBEsol single point, with a search for lower electronic states, in the DFT code, 4 runs (81 atoms): 82 to 170 s each on 8 vCPUs (AMD EPYC).", "RPBE stresses of the perfect crystal, for its lattice, in the DFT code (3 atoms): 19 s on 16 vCPUs (AMD EPYC).", "RPBE single point, with a search for lower electronic states, in the DFT code, 4 runs (81 atoms): 97 to 135 s each on 8 vCPUs (AMD EPYC).", "r²SCAN single point, with a search for lower electronic states, in the DFT code, 5 runs (144 to 432 atoms): 26 to 77 s each on one H100.", "r²SCAN single point, with a search for lower electronic states, in the DFT code, 5 runs (144 atoms): 379 to 1,114 s each on 16 vCPUs (AMD EPYC, Intel Xeon).", "PBEsol single point, with a search for lower electronic states, in the DFT code, 2 runs (144 atoms): 193 to 475 s each on 16 vCPUs (Intel Xeon).", "RPBE single point, with a search for lower electronic states, in the DFT code, 2 runs (144 atoms): 178 to 196 s each on 16 vCPUs (AMD EPYC).", "r²SCAN relaxation, in which at least one calculation stopped for want of memory: 1,174 s on 8 vCPUs (AMD EPYC).", "r²SCAN relaxation, 2 runs (144 to 432 atoms): 20 to 24 s each on one H100.", "PBEsol single point, with a search for lower electronic states, in the DFT code, 4 runs (144 to 432 atoms): 29 to 38 s each on one H100.", "RPBE single point, with a search for lower electronic states, in the DFT code, 4 runs (144 to 432 atoms): 32 to 65 s each on one H100.", "rev-vdW-DF2 stresses of the perfect crystal, for its lattice, in the DFT code (3 atoms): 36 s on 16 vCPUs (Intel Xeon).", "rev-vdW-DF2 single point, with a search for lower electronic states, in the DFT code, 2 runs (81 atoms): 104 to 126 s each on 8 vCPUs (AMD EPYC).", "rev-vdW-DF2 single point, with a search for lower electronic states, in the DFT code, 2 runs (432 atoms): 35 to 36 s each on one H100."]}